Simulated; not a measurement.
{"material": "amorphous ZrO₂", "defect": "Ga in place of Zr", "method": "These results are calculated by density functional theory, in the hybrid HSE06 unless a key names another functional. The film is modelled by 6 periodic cells, with no surface, which were chosen from 12 for a low energy and a wide gap. First the learned potential PET-MAD-S 1.6 quenched them from the melt at about 70 K/ps, with springs to keep hot anions from pairing. r²SCAN then aged each by keeping whichever of over 100 local disturbances lowered it, and r²SCAN+rVV10 relaxed it to zero stress. Plain r²SCAN then relaxed its atoms once more. Each site is a random Zr atom of a cell. The film only relaxes about the defect, and isn't melted or annealed with it, so an impurity that was there during growth may be bonded otherwise. Our plane-wave PAW DFT code relaxed each charge at fixed volume and spin, first in r²SCAN (500 eV) from distorted starts and from the neighbouring charges' structures, and then in HSE06 (450 eV) from the best of those, at Γ. Spin–orbit coupling and zero-point motion are left out. Charged cells have Kumagai and Oba's correction, and vertical levels that of Gake et al., both in our own code, with the film's dielectric constants from perturbation theory in r²SCAN, at Γ in one to three of its cells.", "known_error": "In our tests, mostly on vacancies, H and main-group guests in oxides and nitrides, a site's thermodynamic level in HSE06 moved by 0.05 eV in VASP at the same structures (root mean square), by 0.2 in a cell four times as large, and by 0.2 with 60% more starts, which moved a mean of six sites by 0.1. Most hardly moved, and a few by 1 eV or more. Those starts moved HSE06's vertical levels by 0.4 eV, and formation energies in both HSE06 and r²SCAN by 0.2, apart from two sites in Si₃N₄. Where we compared them, HSE06's gaps of such cells lay from about 1.5 eV under measured ones (SiO₂ and AlN) to about 1 over (Nb₂O₅), so whether a level near an edge is in a real film's gap isn't settled.", "check_against_measurements": "In HSE06, eleven vertical levels in amorphous oxides were 0.9 eV from measured absorption, photoemission and detrapping energies (root mean square), which misses our bar of 0.6, though an absorption also has the attraction that these leave out. The error in a change was 1.2 eV, against 2.1 for predicting none. HSE06's thermodynamic levels in two silicate glasses failed against redox potentials in melts: under 80% of pairs were in order, and changes were worse than predicting none. A melt compensates each charge and these cells don't, and the errors follow the defect's charge, by about 1 eV for each unit.", "definitions": "A level is the Fermi level at which two relaxed charges are equal in energy, whatever barrier lies between them. A vertical level keeps the atoms of its first charge, and has no attraction between electron and hole. Each method's edges are its own highest filled and lowest empty levels of the same cell with nothing added. They can be tail states, and they and the film's own traps can lie on the miscoordinated atoms that a fast quench leaves. U is the level at which a charge gains an electron less that at which it loses one. It is given only at sites where every carrier is on or beside the defect, and the spin on the Ga changes in both steps with no bond between anions made or broken, so its mean needn't be the difference of the mean levels. A carrier counts as spread if under about half of it lies in a sphere of 15 atoms' volume. So small a cell can't hold a shallow, hydrogen-like state. A state with no unpaired electron is spin-restricted. Each method has its own state of each charge, which is the lowest that it found, except that one with a spread carrier has to be 0.7 eV lower to count, and one with a carrier trapped elsewhere 0.5 eV. Charges that weren't tried can be lower, as the film itself can trap further carriers. A bond is any contact within 0.45 Å of the covalent radii's sum that no third atom bridges at over 80°. Formation energies have the Fermi level at the method's own valence edge, and exchange atoms with α-Ga and ω-Zr. They leave out what the glass itself gained, where undoing the defect shows a gain. If the Ga held all the change, its formal valence would be the charge plus 4. An atom's spin or share is that in its Voronoi cell.", "charges_tried": ["0", "−1", "−2", "−3"], "site": "2 of 6", "place_angstrom": [2.2, 3.52, 9.95], "bonds_of_the_Zr_that_was_there_in_r2scan": "O at 1.93, O at 2.10, O at 2.13, O at 2.16, O at 2.23, O at 2.32 Å", "the_host_cells_atoms_by_number_of_bonds_in_r2scan": {"O": {"2": 3, "3": 43, "4": 26}, "Zr": {"5": 1, "6": 15, "7": 16, "8": 4}}, "structure_before_relaxing_made_from_the_r2scan_host": {"lattice_angstrom": [[10.861, 0.151, -0.11], [0.15, 10.76, 0.045], [-0.113, 0.045, 11.464]], "positions_angstrom": {"O1": [0.73, 4.31, 7.29], "O2": [6.19, 6.11, 2.67], "O3": [8.78, 1.59, 7.95], "O4": [4.35, 8.71, 2.46], "O5": [4.2, 3.57, 3.59], "O6": [9.13, 3.8, 9.23], "O7": [7.6, 9.47, 9.8], "O8": [1.07, 7.69, 3.89], "O9": [5.86, 8.81, 6.15], "O10": [7.68, 1.45, 10.52], "O11": [7.83, 4.8, 4.19], "O12": [6.76, 4.52, 10.33], "O13": [4.13, 9.44, 11.27], "O14": [4.54, 1.29, 11.32], "O15": [1.92, 7.58, 10.97], "O16": [0.41, 2.26, 9.18], "O17": [2.06, 2.89, 0.31], "O18": [6.11, 3.83, 1.19], "O19": [1.89, 5.22, 5.14], "O20": [6.24, 3.5, 5.52], "O21": [0.19, 0.56, 0.43], "O22": [4.6, 7.07, 7.99], "O23": [7.41, 7.14, 4.8], "O24": [0.77, 10.2, 3.79], "O25": [3.66, 10.44, 4.67], "O26": [0.07, 10.2, 6.84], "O27": [3.08, 10.4, 7.68], "O28": [3.69, 4.33, 6.91], "O29": [3.76, 1.9, 5.94], "O30": [10.2, -0.07, 9.42], "O31": [2.92, 2.02, 8.66], "O32": [1.68, 2.32, 4.25], "O33": [6.6, 6.89, 9.81], "O34": [0.8, 1.76, 6.66], "O35": [5.22, 6.02, 5.3], "O36": [10.17, 5.62, 4.28], "O37": [10.24, 1.79, 2.98], "O38": [8.07, 9.63, 7.39], "O39": [2.84, 6.3, 2.16], "O40": [9.06, 10.29, 1.9], "O41": [8.75, 6.04, 10.92], "O42": [6.71, 9.46, 3.83], "O43": [2.85, 5.44, 9.22], "O44": [2.15, 10.86, 10.16], "O45": [7.63, 2.49, 3.04], "O46": [9.8, 7.99, 6.16], "O47": [0.65, 5.04, 10.47], "O48": [8.58, 4.92, 1.79], "O49": [0.96, 8.74, 9.03], "O50": [7.55, 6.92, 7.42], "O51": [1.6, 6.89, 7.17], "O52": [6.26, 4.65, 7.89], "O53": [5.37, 1.07, 2.92], "O54": [9.03, 4.99, 6.86], "O55": [10.57, 6.73, 1.85], "O56": [10.1, 6.87, 8.51], "O57": [10.09, 3.06, 0.39], "O58": [6.09, 0.96, 6.67], "O59": [9.24, 8.35, 3.64], "O60": [0.41, 4.04, 2.4], "O61": [6.71, 10.44, 1.16], "O62": [7.72, 7.58, 1.28], "O63": [10.16, 8.82, 0.2], "O64": [8.83, 10.87, 4.72], "O65": [4.8, 6.33, 11.43], "O66": [9.67, 2.81, 5.3], "O67": [4.3, 3.73, 10.22], "O68": [3.55, 7.81, 4.91], "O69": [1.77, 8.99, 1.58], "O70": [2.76, 0.76, 2.15], "O71": [5.67, 1.89, 8.96], "O72": [5.43, 10.08, 8.53], "Zr73": [6.92, 5.76, 0.53], "Zr74": [5.48, 7.71, 4.08], "Zr75": [2.1, 3.29, 6.04], "Zr76": [3.45, 6.35, 6.39], "Zr77": [9.7, 1.86, 10.3], "Zr78": [5.98, 2.73, 10.94], "Zr79": [10.01, 8.99, 7.95], "Zr80": [4.66, 10.47, 6.44], "Zr81": [8.51, 6.56, 3.11], "Zr82": [-0.11, 6.03, 6.3], "Zr83": [7.44, 0.43, 2.96], "Zr84": [0.94, 1.93, 1.68], "Zr85": [8.24, 5.58, 8.99], "Zr86": [4.92, 5.52, 9.45], "Zr87": [8.14, 9.26, 0.3], "Zr88": [8.09, 9.03, 5.37], "Zr89": [9.41, 3.56, 3.41], "Zr90": [4.7, 10.61, 1.38], "Zr91": [6.38, 8.25, 8.31], "Zr92": [7.22, 0.53, 8.55], "Zr93": [1.25, 6.65, 9.27], "Zr94": [5.25, 2.88, 7.09], "Zr95": [7.05, 5.39, 6.02], "Zr96": [2.51, 9.1, 3.61], "Zr97": [10.63, 8.91, 2.32], "Zr98": [10.33, 5.08, 0.46], "Zr99": [10.6, 0.93, 4.9], "Zr100": [3.9, 0.38, 9.58], "Zr101": [9.94, 3.18, 7.4], "Zr102": [0.9, 9.53, 11.03], "Zr103": [3.56, 7.54, 0.77], "Zr104": [1.12, 0.43, 8.23], "Zr105": [6.09, 3.96, 3.24], "Zr106": [1.28, 5.77, 3.23], "Zr107": [3.61, 1.68, 3.81], "Ga108": [2.2, 3.52, 9.95]}}, "gap_in_hse06_ev": 5.35, "gap_in_r2scan_ev": 4.2, "levels": [{"charges": "0/−1", "above_valence_edge_in_hse06_ev": 1.33, "below_conduction_edge_in_hse06_ev": 4.02, "above_valence_edge_in_r2scan_ev": 0.63, "notes_on_hse06": ["Here the spin changes on the atoms beside the Ga, and hardly on the Ga itself."]}, {"charges": "−1/−2", "above_valence_edge_in_hse06_ev": 4.62, "below_conduction_edge_in_hse06_ev": 0.73, "above_valence_edge_in_r2scan_ev": 3.61}, {"charges": "−2/−3", "above_valence_edge_in_hse06_ev": 3.9, "below_conduction_edge_in_hse06_ev": 1.45, "above_valence_edge_in_r2scan_ev": 3.1}, {"charges": "−1/−3", "above_valence_edge_in_hse06_ev": 4.26, "below_conduction_edge_in_hse06_ev": 1.09, "above_valence_edge_in_r2scan_ev": 3.36}], "vertical_levels": [{"from_charge": "0", "to_charge": "−1", "above_valence_edge_in_hse06_ev": 3.36, "below_conduction_edge_in_hse06_ev": 1.99}, {"from_charge": "−2", "to_charge": "−1", "above_valence_edge_in_hse06_ev": 2.71, "below_conduction_edge_in_hse06_ev": 2.64}, {"from_charge": "−2", "to_charge": "−3", "above_valence_edge_in_hse06_ev": 5.46, "below_conduction_edge_in_hse06_ev": -0.11, "notes_on_hse06": ["Here it lies within the conduction band."]}, {"from_charge": "−3", "to_charge": "−2", "above_valence_edge_in_hse06_ev": 1.7, "below_conduction_edge_in_hse06_ev": 3.65}], "u_by_charge_in_hse06_ev": {"−2": -0.72}, "states_in_hse06": [{"charge": "0", "unpaired_electrons": 1, "carriers": "on or beside the defect", "lowest_of_the_charges_tried_at_fermi_levels": "below 1.33 eV", "formation_energy_in_r2scan_ev": 7.51, "bonds_of_the_added_Ga": "O at 1.81, O at 1.94, O at 1.94, O at 1.96, O at 2.11 Å", "atoms_with_most_spin": [{"atom": "O31", "spin": 0.85, "from_the_added_atom_angstrom": 2.0, "bonds": "Ga at 1.96, Zr at 2.33 Å"}], "other_minima": [{"uncorrected_energy_over_this_in_hse06_ev": 0.14, "unpaired_electrons": 1}], "unpaired_electrons_tried_in_either_method": [1], "starts": {"HSE06": 4, "r²SCAN": 10}, "largest_force_ev_per_angstrom": 0.023, "relaxed_positions_of_atoms_that_moved_over_0.15_angstrom": {"O1": [0.65, 4.25, 7.14], "O3": [8.6, 1.64, 7.85], "O5": [4.35, 3.52, 3.55], "O7": [7.84, 9.32, 9.67], "O16": [0.25, 2.05, 8.96], "O17": [2.09, 3.0, 0.48], "O26": [-0.23, 10.19, 6.9], "O27": [3.09, 10.68, 7.75], "O31": [2.83, 2.39, 9.14], "O32": [1.83, 2.52, 4.15], "O34": [0.86, 1.64, 6.54], "O38": [7.94, 9.67, 7.32], "O39": [2.74, 6.24, 2.02], "O43": [2.87, 5.46, 9.39], "O46": [9.75, 7.96, 6.3], "Zr79": [9.74, 8.92, 8.17], "Zr104": [0.93, 0.27, 8.14], "Ga108": [2.41, 3.85, 10.38]}}, {"charge": "−1", "unpaired_electrons": 0, "lowest_of_the_charges_tried_at_fermi_levels": "above 1.33 eV and below 4.26 eV", "formation_energy_in_r2scan_ev": 8.14, "correction_included_in_hse06_ev": 0.21, "bonds_of_the_added_Ga": "O at 1.80, O at 1.87, O at 1.89, O at 1.93 Å", "other_minima": [{"uncorrected_energy_over_this_in_hse06_ev": 0.14, "unpaired_electrons": 0}], "unpaired_electrons_tried_in_either_method": [0], "starts": {"HSE06": 2, "r²SCAN": 12}, "largest_force_ev_per_angstrom": 0.013, "relaxed_positions_of_atoms_that_moved_over_0.15_angstrom": {"O1": [0.65, 4.26, 7.17], "O5": [4.34, 3.55, 3.52], "O16": [0.25, 2.13, 8.99], "O17": [2.0, 2.94, 0.13], "O32": [1.82, 2.56, 4.23], "O37": [10.39, 1.82, 3.0], "O43": [2.82, 5.27, 9.34], "O47": [0.5, 5.33, 10.6], "O67": [4.45, 3.74, 10.29], "Zr84": [0.98, 2.05, 1.51], "Ga108": [2.62, 3.47, 10.02]}}, {"charge": "−2", "unpaired_electrons": 1, "carriers": "on or beside the defect", "formation_energy_in_r2scan_ev": 11.75, "correction_included_in_hse06_ev": 0.4, "bonds_of_the_added_Ga": "O at 1.85, O at 1.97, O at 1.99 Å", "atoms_with_most_spin": [{"atom": "Ga108", "spin": 0.58}], "other_minima": [{"uncorrected_energy_over_this_in_hse06_ev": 0.79, "unpaired_electrons": 1}], "unpaired_electrons_tried_in_either_method": [1], "starts": {"HSE06": 2, "r²SCAN": 16}, "largest_force_ev_per_angstrom": 0.02, "relaxed_positions_of_atoms_that_moved_over_0.15_angstrom": {"O1": [0.65, 4.21, 7.04], "O2": [6.35, 6.18, 2.6], "O3": [8.43, 1.79, 7.65], "O4": [4.5, 8.48, 2.38], "O5": [4.37, 3.64, 3.42], "O6": [9.35, 3.73, 9.26], "O7": [6.35, 9.77, 9.74], "O10": [7.72, 1.58, 10.58], "O13": [3.89, 9.46, 11.4], "O14": [4.65, 1.14, 11.39], "O15": [2.04, 7.72, 10.92], "O16": [0.07, 1.52, 8.91], "O17": [2.07, 3.28, 0.56], "O19": [2.07, 5.16, 5.04], "O21": [0.38, 0.71, 0.28], "O22": [4.6, 6.79, 7.9], "O24": [0.59, 10.19, 3.88], "O25": [4.02, 10.41, 4.28], "O26": [-0.31, 10.3, 6.97], "O27": [2.31, 9.96, 6.21], "O28": [3.63, 4.15, 6.93], "O29": [3.81, 1.88, 5.68], "O30": [8.87, -0.58, 9.62], "O31": [3.33, 0.95, 7.91], "O32": [1.86, 2.5, 3.98], "O34": [0.87, 1.67, 6.5], "O38": [7.84, 9.5, 7.48], "O39": [2.67, 6.13, 2.01], "O40": [9.11, 10.36, 1.75], "O43": [2.87, 5.54, 9.44], "O44": [2.31, 10.82, 9.91], "O47": [0.59, 5.37, 10.58], "O49": [0.78, 9.01, 9.07], "O50": [7.41, 6.81, 7.42], "O52": [6.23, 4.5, 7.89], "O53": [5.51, 1.17, 2.71], "O58": [5.93, 0.75, 6.8], "O60": [0.31, 4.11, 2.48], "O61": [6.72, 10.29, 1.13], "O62": [7.88, 7.69, 1.04], "O63": [10.41, 8.95, 0.2], "O64": [8.67, 10.89, 4.72], "O69": [1.82, 9.07, 1.72], "O70": [2.84, 0.9, 2.01], "O71": [5.64, 1.73, 9.03], "O72": [4.4, 9.4, 8.16], "Zr75": [2.1, 3.23, 5.88], "Zr76": [3.42, 6.18, 6.34], "Zr79": [9.83, 9.0, 8.03], "Zr80": [4.4, 10.5, 6.38], "Zr82": [-0.27, 6.03, 6.46], "Zr84": [1.06, 2.11, 1.71], "Zr87": [8.29, 9.44, 0.12], "Zr90": [4.71, 10.46, 1.52], "Zr91": [6.12, 8.25, 8.2], "Zr96": [2.32, 9.26, 4.3], "Zr99": [10.38, 0.89, 4.94], "Zr100": [4.2, 0.06, 9.66], "Zr101": [10.01, 3.02, 7.41], "Zr102": [1.28, 9.65, 11.24], "Zr103": [3.57, 7.43, 0.87], "Zr104": [1.35, 0.16, 7.96], "Zr105": [6.24, 3.99, 3.12], "Zr107": [3.76, 1.79, 3.62], "Ga108": [2.35, 3.81, 10.29]}}, {"charge": "−3", "unpaired_electrons": 0, "carriers": "on or beside the defect", "lowest_of_the_charges_tried_at_fermi_levels": "above 4.26 eV", "formation_energy_in_r2scan_ev": 14.85, "correction_included_in_hse06_ev": 0.75, "bonds_of_the_added_Ga": "O at 2.00, O at 2.14 Å", "other_minima": [{"uncorrected_energy_over_this_in_hse06_ev": 0.09, "unpaired_electrons": 0}], "unpaired_electrons_tried_in_either_method": [0, 2], "starts": {"HSE06": 3, "r²SCAN": 32}, "largest_force_ev_per_angstrom": 0.009, "relaxed_positions_of_atoms_that_moved_over_0.15_angstrom": {"O1": [0.68, 4.22, 7.09], "O2": [6.36, 6.14, 2.56], "O3": [8.41, 1.85, 7.76], "O4": [4.4, 8.39, 2.46], "O5": [4.33, 3.8, 3.52], "O6": [9.41, 3.74, 9.3], "O7": [6.49, 9.71, 9.83], "O10": [7.72, 1.62, 10.63], "O13": [4.13, 9.39, 11.45], "O14": [4.59, 1.13, 11.51], "O15": [2.2, 7.8, 10.73], "O16": [0.08, 1.44, 8.93], "O17": [2.62, 2.62, 1.7], "O19": [2.09, 5.07, 5.01], "O21": [0.35, 0.64, 0.3], "O22": [4.63, 6.8, 7.89], "O24": [0.64, 10.22, 3.71], "O25": [4.42, 9.95, 4.48], "O26": [-0.25, 10.3, 6.93], "O27": [2.33, 10.16, 6.02], "O28": [3.66, 4.1, 6.94], "O29": [3.86, 1.88, 5.55], "O30": [8.97, -0.45, 9.64], "O31": [3.32, 0.98, 7.91], "O32": [1.62, 2.18, 4.17], "O36": [10.18, 5.69, 4.41], "O38": [7.9, 9.53, 7.51], "O39": [2.54, 6.05, 1.89], "O40": [9.15, 10.34, 1.76], "O42": [6.82, 9.53, 3.75], "O44": [2.35, 10.75, 9.95], "O47": [0.62, 5.53, 10.74], "O49": [0.8, 9.01, 9.03], "O52": [6.25, 4.5, 7.9], "O53": [5.44, 1.2, 2.79], "O54": [8.96, 4.88, 6.98], "O57": [10.37, 3.15, 0.35], "O58": [5.98, 0.79, 6.8], "O60": [0.28, 4.08, 2.52], "O62": [7.82, 7.7, 1.06], "O63": [10.32, 8.87, 0.15], "O67": [4.34, 3.61, 10.14], "O68": [3.44, 7.72, 5.06], "O70": [2.91, 0.15, 2.53], "O71": [5.61, 1.62, 9.1], "O72": [4.46, 9.44, 8.22], "Zr74": [5.38, 7.96, 4.31], "Zr75": [2.13, 3.17, 5.91], "Zr76": [3.39, 6.18, 6.36], "Zr79": [9.86, 9.01, 8.01], "Zr80": [4.43, 10.5, 6.4], "Zr82": [-0.29, 6.01, 6.5], "Zr84": [0.81, 2.03, 1.81], "Zr85": [8.15, 5.42, 8.98], "Zr87": [8.26, 9.45, 0.11], "Zr90": [4.82, 10.35, 1.64], "Zr91": [6.17, 8.24, 8.26], "Zr94": [5.27, 2.72, 7.0], "Zr96": [2.49, 9.36, 4.03], "Zr100": [4.21, 0.03, 9.77], "Zr101": [10.04, 3.0, 7.43], "Zr102": [1.14, 9.59, 11.15], "Zr103": [3.51, 7.41, 0.86], "Zr104": [1.41, 0.14, 7.94], "Zr105": [6.2, 4.06, 3.17], "Zr107": [3.62, 1.98, 3.36], "Ga108": [2.34, 3.58, 10.13]}}]}